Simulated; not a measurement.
{"formula": "Sr3Ag4In4", "space_group": "Immm", "property": "surface energy and work function", "of": {"face": "(1 2 1)", "termination": "In, with Ag at 0.19 Å beneath it as cut"}, "method": {"name": "r²SCAN on a slab", "program": "dft", "known_error": "In our r²SCAN tests, work functions were 0.2 eV too low on average and up to 0.7 (37 faces of 16 crystals), and five elements' mean surface energies within 21% of measurement; compounds' are untested."}, "notes": ["The surface stress is rough: in our test on one face of a metal, it went from 0.8 to 1.9 N/m with the mesh and the thickness.", "The cut breaks 10.2 Sr–In (3.42 to 3.88 Å), 8.1 Sr–Ag (3.39 to 3.41 Å), 6.1 Ag–In (2.89 to 2.98 Å), 2.0 In–In (3.04 Å) and 1.0 Ag–Ag (2.88 Å) bonds per nm², for the two new faces together.", "The slab is bare and stoichiometric. A learned potential (PET-OMat) chose its cut and starting positions, from which r²SCAN relaxed it. A reconstruction may have been missed, and no other thickness was tried."], "values": {"surface_energy_J_per_m2": 0.64, "work_function_eV": 3.38, "tensile_surface_stress_averaged_over_directions_N_per_m": 0.6, "outer_atoms_move_out_from_slab_middle_A": {"In": -0.09}}, "structure": {"cell": {"a": 4.697, "b": 7.832, "c": 15.77}, "sites": [["Sr", "2a", 0, 0, 0], ["Sr", "4j", 0.5, 0, 0.3722], ["Ag", "4h", 0, 0.1837, 0.5], ["Ag", "4i", 0, 0, 0.2169], ["In", "8l", 0, 0.3057, 0.3293]], "relaxed_in": "r²SCAN", "starting_structure": "a calculated one from the Alexandria database", "slab": {"atoms": 44, "thickness_A": 11.8, "surface_cell": {"a": 9.11, "b": 11.28, "gamma": 107.1}}}, "ground_state": {"method": "r²SCAN", "program": "dft", "energy_above_hull_meV_per_atom": 41, "magnetic_order": "none"}, "run_times": {"this_property": ["The learned potential PET-OMat, first guess at the structure, which DFT may not use (11 atoms): 10 s on 4 vCPUs (AMD EPYC).", "The learned potential PET-OMat, screening and relaxations of candidate slabs, 3 runs (at most 112 atoms): from 44 s (1 face) to 5.4 min (13 faces) on 16 vCPUs, summing to 6.9 min.", "r²SCAN relaxation in a fixed cell, 4 runs (cell with vacuum): from 38 s (22 atoms, 40 k-points, 5 steps) to 2.5 min (44 atoms, 16 k-points, 5 steps) on 16 vCPUs (Intel Xeon), summing to 5.4 min.", "r²SCAN single point, 8 runs: from 29 s (11 atoms, 784 k-points) to 2.4 min (44 atoms, 36 k-points, cell with vacuum) on 16 vCPUs (Intel Xeon), summing to 10 min.", "Together these used 6.0 vCPU-hours.", "These runs were for 4 cuts of its faces together."]}}